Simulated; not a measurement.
{"material": "amorphous Hf₀.₇Ga₀.₃O₁.₅₉N₀.₁₈ on GaN", "family": "amorphous insulators on GaN and silicon carbide", "design": {"channel": "GaN", "host": "Hf", "guest": "Ga", "share": 0.3, "nitrogen": 0.1}, "what": "one cell of amorphous Hf₀.₇Ga₀.₃O₁.₅₉N₀.₁₈", "formula": "Ga11Hf26N7O58", "method": "Quenched from the melt with the learned potential PET-MAD, which also gave the vibrations, and relaxed with its cell in r²SCAN (our DFT code). The gap with vibrations is from one snapshot, so its difference from the gap at rest is noisy. A gap is at Γ. It passes over one filled level for every 20 anions, and up to as many empty ones that are spread over fewer than ten atoms. The optical permittivity is from r²SCAN in VASP.", "check_against_measurements": {"summary": "Barriers for holes were compared with 18 photoemission values from three groups, mostly of simple oxides on GaN. A change of insulator within one group's values was 0.63 eV off, against 1.03 eV for predicting no change, but among the metal oxides alone it was hardly better than predicting no change. Barriers for electrons failed the same check (1.6 eV off, no better than no change), and oxynitrides, the interface's own dipole and the other properties are unchecked.", "properties": {"barrier for holes": {"bar": "missed, with an error in a change of 0.63 eV, where 0.5 was allowed and predicting no change gives 1.03", "least_change_taken_as_resolved": "0.65 eV"}}, "failed": {"barrier for electrons": "an error in a change of 1.63 eV, against a bar of 0.50 and 1.60 for predicting no change"}}, "known_limit": "Against 12 measured cases on GaN and SiC, ten of this method's conduction edges were within about 0.8 eV, as often high as low. MgO's was about 3 eV too low, and that of an oxide of Al and Ti 1.5 eV too high. So a change in the barrier for electrons between insulators was no better than predicting none.", "caveats": ["By our own rule, a cell is partly crystallised if its cations' strongest Bragg peak is over half a perfect crystal's. Glassy ones have 0.15 to 0.4 of it, and some lie between.", "The hybrid's gaps of these glasses can miss those of real films by about 2 eV either way. Silica's is 9.9 eV against a measured 8.9 (Afanas'ev and Stesmans, 2000), and MgO's barriers on GaN are 2.3 eV for holes and 0.1 for electrons, against a measured 1.2 and 2.8 (Supardan and colleagues, 2019)."], "quench_ps": 14.1, "partly_crystallised": false, "density_g_cm3": 8.077, "optical_permittivity_zz": 4.18, "gap_ev": {"r2scan": 3.884, "hse06": 4.846, "dielectric_dependent_pbe0": 5.49, "dielectric_dependent_pbe0_with_vibrations": 5.338}, "cations": {"Ga": {"anions_around": 4.273, "median_bond_angstrom": 1.878}, "Hf": {"anions_around": 6.231, "median_bond_angstrom": 2.119}}, "largest_force_left_ev_angstrom": 0.025, "structure_from_learned_potential": {"lattice_angstrom": [[10.965, 0.0, 0.0], [0.0, 10.965, 0.0], [0.0, 0.0, 10.965]], "sites_fractional": [["O", 0.2948, 0.6108, 0.8199], ["Ga", 0.2773, 0.1813, 0.0855], ["Hf", 0.6911, 0.1493, 0.6864], ["Hf", 0.7301, 0.6798, 0.3926], ["O", 0.9096, 0.6078, 0.3352], ["O", 0.8122, 0.8806, 0.3856], ["O", 0.0697, 0.1543, 0.9076], ["Ga", 0.3982, 0.069, 0.564], ["Ga", 0.3683, 0.812, 0.087], ["Hf", 0.0116, 0.149, 0.0867], ["O", 0.14, 0.5019, 0.2247], ["O", 0.3288, 0.4364, 0.5404], ["Hf", 0.2174, 0.5277, 0.6616], ["Hf", 0.252, 0.4606, 0.3704], ["O", 0.6568, 0.5537, 0.9919], ["O", 0.8435, 0.1759, 0.5551], ["O", 0.6151, 0.3069, 0.8867], ["O", 0.9389, 0.9914, 0.0225], ["Hf", 0.1526, 0.7316, 0.8737], ["O", 0.4996, 0.1829, 0.6269], ["Hf", 0.1642, 0.9267, 0.2994], ["Ga", 0.4963, 0.4282, 0.8536], ["O", 0.5525, 0.3596, 0.4348], ["O", 0.6838, 0.0167, 0.5436], ["N", 0.1664, 0.1037, 0.2003], ["Hf", 0.6181, 0.9679, 0.3805], ["O", 0.6822, 0.1134, 0.0516], ["Hf", 0.9326, 0.7679, 0.7039], ["O", 0.0568, 0.0345, 0.4238], ["Hf", 0.4101, 0.9674, 0.8511], ["N", 0.8269, 0.9327, 0.7126], ["O", 0.351, 0.6832, 0.5999], ["Hf", 0.5447, 0.5313, 0.1375], ["N", 0.6116, 0.14, 0.3133], ["O", 0.7132, 0.8443, 0.9506], ["O", 0.1426, 0.6378, 0.0346], ["O", 0.4759, 0.9293, 0.0272], ["Hf", 0.7729, 0.3957, 0.9869], ["O", 0.405, 0.6516, 0.0904], ["O", 0.679, 0.5416, 0.4945], ["N", 0.6311, 0.3498, 0.1444], ["Hf", 0.2138, 0.2653, 0.8498], ["Hf", 0.7568, 0.2141, 0.2228], ["O", 0.3213, 0.1234, 0.9112], ["O", 0.8978, 0.0877, 0.231], ["O", 0.6538, 0.6188, 0.2465], ["Ga", 0.1741, 0.1771, 0.3759], ["O", 0.2823, 0.8478, 0.9396], ["O", 0.0025, 0.8597, 0.5597], ["Ga", 0.4476, 0.6635, 0.7368], ["O", 0.334, 0.6222, 0.3571], ["N", 0.5464, 0.5231, 0.72], ["Hf", 0.4881, 0.2779, 0.284], ["O", 0.3214, 0.8574, 0.2397], ["O", 0.8572, 0.7424, 0.1187], ["O", 0.13, 0.5491, 0.4945], ["O", 0.7518, 0.7016, 0.768], ["O", 0.8906, 0.5254, 0.0613], ["O", 0.09, 0.3103, 0.4334], ["Hf", 0.3851, 0.7668, 0.44], ["O", 0.225, 0.8627, 0.4615], ["O", 0.3895, 0.4442, 0.2214], ["O", 0.6756, 0.3351, 0.6398], ["O", 0.1217, 0.3649, 0.7124], ["O", 0.8575, 0.6655, 0.5679], ["Hf", 0.9446, 0.0361, 0.8303], ["Hf", 0.8715, 0.9054, 0.1974], ["Hf", 0.485, 0.3672, 0.6058], ["Hf", 0.7994, 0.6727, 0.9558], ["O", 0.5765, 0.7776, 0.4272], ["O", 0.3137, 0.2728, 0.3444], ["Ga", 0.6741, 0.8704, 0.784], ["Hf", 0.8769, 0.9932, 0.5264], ["O", 0.8128, 0.3334, 0.3375], ["Ga", 0.5642, 0.2301, 0.0279], ["O", 0.0862, 0.892, 0.7773], ["Ga", 0.6367, 0.9548, 0.0515], ["O", 0.4303, 0.442, 0.9996], ["O", 0.9616, 0.7301, 0.8906], ["Ga", 0.7359, 0.3734, 0.474], ["O", 0.8217, 0.4811, 0.8361], ["O", 0.031, 0.0994, 0.6668], ["Hf", 0.7458, 0.5317, 0.6761], ["N", 0.2043, 0.3298, 0.0196], ["O", 0.3231, 0.9717, 0.688], ["O", 0.5845, 0.0279, 0.7998], ["O", 0.8223, 0.168, 0.8128], ["O", 0.0888, 0.6512, 0.712], ["O", 0.4355, 0.1838, 0.1238], ["Hf", 0.1502, 0.9669, 0.6019], ["O", 0.5097, 0.8099, 0.7819], ["O", 0.6844, 0.908, 0.2049], ["O", 0.2439, 0.1195, 0.5253], ["Hf", 0.9978, 0.6211, 0.1719], ["Hf", 0.2689, 0.5007, 0.0784], ["Ga", 0.9638, 0.5507, 0.4861], ["N", 0.8851, 0.4263, 0.5745], ["O", 0.8821, 0.276, 0.0765], ["O", 0.4455, 0.9655, 0.4447], ["O", 0.3619, 0.3537, 0.766], ["O", 0.04, 0.818, 0.2324], ["Hf", 0.9983, 0.2815, 0.5858]]}, "structure_after_r2scan": {"lattice_angstrom": [[10.922, -0.018, 0.258], [-0.018, 10.948, 0.182], [0.258, 0.182, 11.07]], "sites_fractional": [["O", 0.2914, 0.609, 0.8185], ["Ga", 0.2817, 0.1788, 0.0863], ["Hf", 0.6927, 0.1482, 0.683], ["Hf", 0.7248, 0.6776, 0.3747], ["O", 0.9088, 0.6092, 0.3373], ["O", 0.8139, 0.882, 0.3841], ["O", 0.0692, 0.1544, 0.9005], ["Ga", 0.3987, 0.0695, 0.5642], ["Ga", 0.3634, 0.8097, 0.0855], ["Hf", 0.0182, 0.1546, 0.0822], ["O", 0.1391, 0.5049, 0.23], ["O", 0.3274, 0.4354, 0.5406], ["Hf", 0.2162, 0.5327, 0.6586], ["Hf", 0.2521, 0.459, 0.3723], ["O", 0.6576, 0.5536, 0.9859], ["O", 0.8481, 0.1735, 0.5553], ["O", 0.6185, 0.3093, 0.8888], ["O", 0.9397, 0.9952, 0.0237], ["Hf", 0.1515, 0.7315, 0.8725], ["O", 0.4991, 0.1826, 0.6226], ["Hf", 0.1615, 0.9241, 0.3005], ["Ga", 0.4978, 0.4245, 0.8512], ["O", 0.5519, 0.3632, 0.4289], ["O", 0.6854, 0.0144, 0.5445], ["N", 0.1659, 0.1023, 0.2019], ["Hf", 0.622, 0.968, 0.385], ["O", 0.6857, 0.1136, 0.053], ["Hf", 0.9315, 0.7657, 0.7094], ["O", 0.0573, 0.0363, 0.4246], ["Hf", 0.4085, 0.9692, 0.8515], ["N", 0.8263, 0.9335, 0.7158], ["O", 0.3536, 0.6833, 0.5986], ["Hf", 0.5399, 0.5288, 0.132], ["N", 0.6136, 0.14, 0.3144], ["O", 0.7094, 0.8482, 0.9556], ["O", 0.1388, 0.6337, 0.0335], ["O", 0.4731, 0.9295, 0.0264], ["Hf", 0.7766, 0.3977, 0.9817], ["O", 0.3992, 0.6493, 0.0849], ["O", 0.6851, 0.5453, 0.4913], ["N", 0.6308, 0.3497, 0.1437], ["Hf", 0.2143, 0.2672, 0.8524], ["Hf", 0.7609, 0.2179, 0.2221], ["O", 0.3229, 0.1243, 0.915], ["O", 0.9014, 0.0914, 0.2296], ["O", 0.6461, 0.615, 0.2382], ["Ga", 0.1716, 0.1748, 0.3767], ["O", 0.2789, 0.8462, 0.9413], ["O", 0.0026, 0.8601, 0.5629], ["Ga", 0.4469, 0.6644, 0.7349], ["O", 0.3393, 0.6196, 0.3586], ["N", 0.5465, 0.5245, 0.7163], ["Hf", 0.4899, 0.2761, 0.287], ["O", 0.3196, 0.8545, 0.2393], ["O", 0.8547, 0.7436, 0.1266], ["O", 0.1298, 0.5525, 0.4967], ["O", 0.7519, 0.699, 0.7791], ["O", 0.8861, 0.5282, 0.0615], ["O", 0.0929, 0.3101, 0.4401], ["Hf", 0.3837, 0.7663, 0.435], ["O", 0.2236, 0.862, 0.4613], ["O", 0.3846, 0.4426, 0.2187], ["O", 0.6736, 0.3343, 0.6361], ["O", 0.123, 0.3664, 0.7153], ["O", 0.8629, 0.6632, 0.5796], ["Hf", 0.9413, 0.0382, 0.83], ["Hf", 0.8738, 0.9104, 0.1934], ["Hf", 0.4853, 0.3691, 0.6015], ["Hf", 0.7954, 0.6803, 0.967], ["O", 0.5743, 0.7758, 0.419], ["O", 0.3126, 0.271, 0.3469], ["Ga", 0.6726, 0.8692, 0.7886], ["Hf", 0.8783, 0.9909, 0.5239], ["O", 0.8138, 0.3347, 0.3331], ["Ga", 0.5683, 0.2304, 0.0318], ["O", 0.0847, 0.891, 0.778], ["Ga", 0.632, 0.9573, 0.0581], ["O", 0.4283, 0.4405, 0.9976], ["O", 0.96, 0.7275, 0.8952], ["Ga", 0.7431, 0.3784, 0.4724], ["O", 0.8298, 0.4705, 0.8259], ["O", 0.0331, 0.0985, 0.6673], ["Hf", 0.747, 0.5312, 0.6785], ["N", 0.1956, 0.3242, 0.024], ["O", 0.3213, 0.9723, 0.6931], ["O", 0.5843, 0.0288, 0.8015], ["O", 0.8233, 0.171, 0.8049], ["O", 0.0904, 0.6556, 0.7139], ["O", 0.4363, 0.1831, 0.1291], ["Hf", 0.1513, 0.9653, 0.6039], ["O", 0.5084, 0.8089, 0.7833], ["O", 0.6845, 0.908, 0.2073], ["O", 0.2449, 0.116, 0.5239], ["Hf", 0.9947, 0.6197, 0.1697], ["Hf", 0.2652, 0.4974, 0.0788], ["Ga", 0.9637, 0.5567, 0.4869], ["N", 0.8844, 0.425, 0.5701], ["O", 0.8857, 0.2776, 0.0695], ["O", 0.4475, 0.9637, 0.4495], ["O", 0.3675, 0.3499, 0.7668], ["O", 0.04, 0.82, 0.2292], ["Hf", 0.9996, 0.2828, 0.5942]]}, "run_times": ["r²SCAN and HSE06 on the channel's crystal in our DFT code (4 atoms): 11 s on 16 vCPUs (Intel Xeon).", "melt, quench and vibrations of the glass with PET-MAD, 6 runs (102 atoms): 1,981 to 2,552 s each on 4 vCPUs (AMD EPYC).", "r²SCAN relaxation of the glass in our DFT code, 6 runs (102 atoms): 230 to 634 s each on 16 vCPUs (AMD EPYC, Intel Xeon).", "levels of the glass in our DFT code, once with HSE06 and twice with dielectric-dependent PBE0, 6 runs (102 atoms): 392 to 996 s each on 16 vCPUs (AMD EPYC, Intel Xeon).", "melt and quench of the insulator on the channel with PET-MAD, 10 runs (287 atoms): 788 to 1,872 s each on 16 vCPUs (AMD EPYC, Intel Xeon).", "r²SCAN relaxation of the stack in our DFT code, 10 runs (377 atoms): 470 to 1,149 s each on 16 vCPUs (AMD EPYC, Intel Xeon)."]}